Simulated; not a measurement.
{"formula": "AgGaS2", "space_group": "Pna2_1", "property": "point defect", "of": {"defect": "Ga vacancy"}, "method": {"name": "HSE06 supercell at one k-point, with the atoms held where r²SCAN left them after a search in PBEsol, and corrected for its size", "program": "VASP 6.6.1, with our DFT code for the band gap and the permittivities, and pydefect 0.10.1 for the correction"}, "notes": ["Charges from +3 to −3 were calculated, in a supercell of 64 atoms whose images lie 12.3 Å apart. There, at one mean-value k-point, away from Γ, VASP relaxed 54 defect structures with PBEsol, and then, with r²SCAN, the best at each charge that the defect held. A relaxation stops, often at its first step in the second functional, once it is predicted to gain under 4 meV more in the first or 8 meV in the second, and that gain is counted. One that runs out of steps may have up to 50 meV left. The size correction (after Kumagai and Oba) uses a static permittivity of 8.7 to 9.1 by axis.", "Only the nearest neighbours are listed, so longer bonds may be left out.", "The remaining notes are on the crystal's structure and ground state.", "r²SCAN puts Cu's and Ag's filled d levels too high, so such a compound's gap is typically 0.6 to 1.1 eV too narrow, and can close."], "caution": "Some of these results are doubtful; see the notes after them.", "structure": {"cell": {"a": 6.631, "b": 8.043, "c": 6.478}, "sites": [["Ag", "4a", 0.0856, 0.1263, 0], ["Ga", "4a", 0.0689, 0.6261, 0.008], ["S", "4a", 0.0589, 0.6083, 0.6545], ["S", "4a", 0.1001, 0.1404, 0.6097]], "relaxed_in": "r²SCAN", "starting_structure": "a guess, made by putting other elements into another crystal's structure, and relaxing or resizing it with learned potentials"}, "values": {"host_band_gap_eV": 2.38, "stable_charges": null, "transition_levels": [{"charges": "+2/+1", "above_valence_band_eV": 0.11, "below_conduction_band_eV": 2.27}, {"charges": "+1/-1", "above_valence_band_eV": 0.96, "below_conduction_band_eV": 1.42}, {"charges": "-1/-3", "above_valence_band_eV": null, "below_conduction_band_eV": null}]}, "ground_state": {"method": "r²SCAN", "program": "our DFT code", "energy_above_hull_meV_per_atom": 0, "magnetic_order": "none"}, "notes_on_the_results": {"notes": ["VASP then ran HSE06 on eight of the defect's structures and on the perfect cell, with the atoms held. Those are the states that were stable in r²SCAN or might become so, and the hybrid hasn't tested any other charge. The valence-band top is the perfect cell's highest level, moved by r²SCAN's step from its k-point to the true top, and the gap of 2.4 eV is HSE06's by our DFT code.", "A hybrid can put a charge's structures and spins in another order than r²SCAN does, and tends to favour bonds between anions. So any other one that r²SCAN had relaxed was to be repeated too, if by r²SCAN's differences of energy it would come within 0.2 eV of being stable in HSE06, or within 0.8 eV where it has more such bonds than r²SCAN's choice. None came so near.", "The level (+2/+1) lies 0.11 eV above the valence-band top and 2.27 eV below the conduction-band bottom. (+1/−1) lies 0.96 eV above the valence-band top and 1.42 eV below the conduction-band bottom. It takes more than one electron at once (negative U), and there the charge 0 lies 0.64 eV higher.", "At a charge of −3, its 4 nearest S (at first 2.29 Å away) move about 0.15 Å inwards. At a charge of −1, its 4 nearest S (at first 2.29 Å away) move by 0.1 to 0.5 Å inwards, and two S have formed a bond of 2.10 Å. At a charge of +1, one S atom nearby moves 1.9 Å towards the site, and then has 2 S at 2.06 to 2.14 Å. At a charge of +2, with one unpaired electron and 68% of the atoms' spin on two S, one S atom nearby moves 2.2 Å, into the empty site, and then has 2 S at 2.06 Å.", "At a charge of −1 or above, the vacancy's holes can bond the anions around it in many ways. So further starting structures brought those anions together, or moved one towards the empty site. The most promising new structures, if any, were also relaxed in r²SCAN, and count where it finds them clearly lower. A still lower one isn't ruled out. That near the valence-band top, and at so high a charge, (+2/+1) may not lie in the gap at all, given the error of the correction for the cell's size.", "The study in r²SCAN has these doubts, which the hybrid hasn't tested. With the Fermi level at the conduction-band bottom, Ag on Ga's site and a distant vacancy of Ag together may cost less, so there this vacancy may turn into such a pair.", "Another form of this crystal is 3 meV per atom lower, so this one may be unstable to a distortion that this supercell can't hold.", "Separate calculations, on this crystal or similar ones, suggest that, at a charge of −1 or −2, the vacancy may have a lower structure than this search found, in which an atom of another element has left its own site for the empty one. So the values that this is estimated to change most aren't given, and others may be off by some tenths of an eV. The other values and notes are for the structures that were found, which may persist behind a barrier that wasn't calculated."], "on_the_method": {"known_error": "This sort of defect wasn't checked systematically, but donors' levels deeper than 0.1 eV were 0.3 eV from measured ones on average, and anion vacancies' 0.5 eV."}}, "run_times": {"this_property": ["Our DFT code, r²SCAN single point (16 atoms, 36 k-points): 17 s on 4 vCPUs (AMD EPYC).", "Our DFT code, HSE06 single point with band energies (16 atoms, 36 k-points, bands at 1 k-point): 1.8 min on 16 vCPUs (AMD EPYC).", "Our DFT code, r²SCAN single point with band energies (16 atoms, 64 k-points, bands at 4 k-points): 21 s on 4 vCPUs (AMD EPYC).", "Our DFT code, r²SCAN DFPT Γ-point phonons, permittivity and Born charges with their ground state (16 atoms, 48 k-points, further k-points of its own for the field's response): 1.9 min on 16 vCPUs (AMD EPYC).", "pydefect, finite-size charge corrections, 77 runs: 2 s each on 4 vCPUs (Intel Xeon), summing to 2.6 min.", "Its runs, timed or not, include those on the perfect crystal, and the semilocal search for the defect's structures."]}}